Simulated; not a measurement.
{"formula": "TiNb2Si6", "space_group": "C222", "property": "plasma frequency and Fermi velocity", "method": {"name": "r²SCAN", "program": "The DFT code and BoltzTraP2 26.3.1", "known_error": "In our tests on 28 metals, its plasma frequencies missed the measured ones by 13% in the median and were mostly too high, most of all in the magnets Fe and FeSn, at 1.7 and 2.6 times the measured."}, "notes": ["BoltzTraP2 interpolated the bands from 285 irreducible k-points. The sums over the Fermi surface are at 300 K, without spin–orbit coupling. The plasma frequency is Drude's, unscreened. All electrons are taken to have one mean free path λ, which isn't calculated. Correlations that make electrons heavier are left out."], "structure": {"cell": {"a": 4.758, "b": 8.277, "c": 6.57}, "sites": [["Ti", "2a", 0, 0, 0], ["Nb", "4k", 0.25, 0.25, 0.6669], ["Si", "4g", 0, 0.3447, 0], ["Si", "8l", 0.2438, 0.42, 0.3313]], "relaxed_in": "r²SCAN", "starting_structure": "a calculated one from the Alexandria database"}, "values": {"plasma_frequency_eV": 3.75, "rms_fermi_velocity_1e5_m_per_s": 5.7, "resistivity_times_mean_free_path_1e-16_ohm_m2": 22.5, "lowest_plasma_frequency_eV": 3.42, "highest_plasma_frequency_eV": 4.14, "resistivity_times_mean_free_path_along_best_axis_1e-16_ohm_m2": 20.9, "resistivity_times_mean_free_path_along_worst_axis_1e-16_ohm_m2": 24.4}, "ground_state": {"method": "r²SCAN", "program": "dft", "energy_above_hull_meV_per_atom": 0, "magnetic_order": "none"}, "notes_on_the_results": {"notes": ["The plasma frequency is 4.14 eV along c, 3.65 along b and 3.42 along a, with a root mean square of 3.75. On their own k-mesh, these sums have 0.24 states per eV and atom at the Fermi level.", "The resistivity times λ is 20.9 × 10⁻¹⁶ Ω m² along b, 22.4 along c and 24.4 along a, with a harmonic mean of 22.5."]}, "run_times": {"this_property": ["r²SCAN single point with band energies (9 atoms, 384 k-points, bands at 111 k-points): 25 s on 4 vCPUs (AMD EPYC).", "r²SCAN single point with band energies, 2 runs (9 atoms, 384 k-points): 14 s (bands at 320 k-points) and 15 s (bands at 285 k-points) on 16 vCPUs (AMD EPYC).", "BoltzTraP2, band interpolation and Boltzmann transport, 2 runs (9 atoms): 8 s (3 bands, 111 irreducible k-points) and 10 s (5 bands, 285 irreducible k-points) on 4 vCPUs (AMD EPYC).", "Together these used 11 vCPU-minutes."]}}